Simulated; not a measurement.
{"formula": "Y3AlTiS7", "space_group": "P6_3", "property": "lattice thermal conductivity", "of": {"temperature_K": 600}, "method": {"name": "the phonons' Boltzmann equation with three-phonon, four-phonon and isotope scattering but none by spins, and wave-like tunnelling between branches, on forces from r²SCAN", "program": "The DFT code, phono3py 4.13 and FourPhonon 1.3, with our own scripts for the force constants", "known_error": "Our test against measurement left out runs that failed such a check."}, "notes": ["The crystal is taken as perfectly ordered, and any mixing of its elements on one kind of site, as in a solid solution, would usually lower the conductivity, and greatly if their masses differ widely.", "An element's sites are numbered in the order in which the structure lists them.", "Wavevectors q are in the reciprocal axes of the conventional cell.", "The remaining notes are on the crystal's structure and ground state.", "r²SCAN can choose the wrong magnetic order, or give one to a crystal that really has none."], "caution": "Some of these results are doubtful; see the notes after them.", "structure": {"cell": {"a": 9.618, "c": 6.227}, "sites": [["Y", "6c", 0.1538, 0.3801, 0], ["Al", "2b", "1/3", "2/3", 0.4262], ["Ti", "2a", 0, 0, 0.3411], ["S", "2b", "1/3", "2/3", 0.7862], ["S", "6c", 0.092, 0.5712, 0.2715], ["S", "6c", 0.1036, 0.2378, 0.5945]], "relaxed_in": "r²SCAN", "starting_structure": "a guess, made by putting other elements into another crystal's structure, and relaxing or resizing it with learned potentials"}, "values": {"conductivity_W_per_m_K": null}, "ground_state": {"method": "r²SCAN", "program": "dft", "energy_above_hull_meV_per_atom": 29, "magnetic_order": "antiferromagnetic", "kind_of_order_is_decided_in_this_method": false}, "notes_on_the_results": {"notes": ["The conductivity isn't settled, since the fitted force constants miss the cubic forces by 25.3%, where the limit is 25%. That is a failure of the fit, which in a magnet or a metal can come of the electrons changing their state as the atoms move.", "The solution itself came to 0.89 W/(m K), as a mean over directions. That and the figures below may be far off, and count as no values. The force constants were fitted to the forces in 30 randomly displaced supercells, without the long-range forces of Born charges, for which the crystal's gap in r²SCAN is too narrow.", "By direction, the solution came to 0.65 W/(m K) in the plane of a and b, and 1.37 along c.", "The forces are those of the antiferromagnetic state that was calculated, at 0 K. Its spins then have less symmetry than the crystal, so the fit averages the force constants over their domains, and misses the harmonic forces by 4.2%. Heat that the spins carry is left out, and so is their scattering of phonons. That scattering would lower the lattice's part, above all where the spins are disordered. In our test at 300 K, MnF₂, MnO and MnTe, and NiO and Fe₂O₃ with a U, came out at 0.7 to 1.4 times their measured conductivities, but Cr₂O₃ at 3.4 times.", "The heat capacity is 1.94 MJ/(m³ K). In displacements as large as classical thermal motion's, the cubic forces are 25% of the harmonic ones. The strongest bonds set that figure, which says little of a loosely held atom. Over all the modes, most of which carry little heat, the phonons' widths are on average 4.8% of their frequencies. Four-phonon collisions make 11% of the scattering of those that carry the heat.", "Half of the heat is carried by phonons below 44 cm⁻¹, and nine tenths below 115, in a spectrum that reaches 481 and whose widest gap runs from 370 to 443. Half is carried by free paths of over 9.6 nm, in modes that hold 0.47% of the heat capacity. Half is carried by phonons that are faster than 2.8 km/s, and half by those that live longer than 3.1 ps. These medians follow whichever modes still carry the heat, so more scattering can raise them. Those figures are of the mean over directions. In the worst one, half of the heat is carried by modes that hold 0.24% of the heat capacity, and the carriers' velocities have a median component that way of 1.9 km/s, and their lifetimes a median of 3.0 ps. In the best, those are 0.32%, 2.6 km/s and 3.2 ps.", "By frequency, in steps of 20 cm⁻¹ from zero, the shares of the heat are 5, 39, 30, 10, 4, 3, 2, 1, 1 and 1%, with 4% above 200. By branch, counted from the lowest at each wavevector, the first 6 carry 22, 30, 27, 2, 2 and 1%, and the other 66 together 16%.", "These are the 8 modes with the largest shares of the heat on this mesh of 225 wavevectors, each with its number of equivalent wavevectors, its frequency, speed and lifetime, and their joint share: branch 3 at q = (0, 0, 1/9), ×2, 34 cm⁻¹, 5.6 km/s, 20 ps, 11.9%; branch 3 at q = (1/5, 0, 1/9), ×12, 51 cm⁻¹, 4.5 km/s, 3.2 ps, 8.3%; branch 2 at q = (1/5, 0, 0), ×6, 26 cm⁻¹, 3.2 km/s, 8.3 ps, 6.6%; branch 2 at q = (1/5, 0, 1/9), ×12, 29 cm⁻¹, 2.8 km/s, 5.0 ps, 4.9%; branch 3 at q = (1/5, 0, 0), ×6, 36 cm⁻¹, 4.3 km/s, 3.1 ps, 4.5%; branch 1 at q = (1/5, 0, 1/9), ×12, 24 cm⁻¹, 2.9 km/s, 3.7 ps, 3.8%; branch 1 at q = (0, 0, 1/9), ×2, 18 cm⁻¹, 3.6 km/s, 14 ps, 3.5%; branch 2 at q = (0, 0, 1/9), ×2, 23 cm⁻¹, 3.2 km/s, 17 ps, 3.3%. The modes nearest Γ also stand for the longer waves that the mesh misses, so their shares, and those of the lowest frequencies, depend on the mesh.", "It would be 8% higher without four-phonon scattering, the same with one isotope of each element, and the same by relaxation times. Tunnelling between modes gives 36% of it, or 0.32 W/(m K), which is left out of the shares of the heat above. Our own correction for the longest sound waves, which phono3py's mesh samples poorly, gives 11% of the conductivity. In grains of 100 nm, whose walls scatter every phonon, it is 0.79 W/(m K), or 89% as much. That includes 0.32 W/(m K) of tunnelling, which was calculated again with the walls' scattering added to the modes' widths. Of the heat in those grains, tunnelling aside, half is carried below 50 cm⁻¹ and nine tenths below 132, and the lowest three branches carry 75%. With tunnelling, the conductivity within such a grain is 0.61 W/(m K) along a, 0.61 along b and 1.16 along c. Tunnelling isn't calculated again for the mean values without four-phonon scattering and with one isotope of each element, but is held at 0.32 W/(m K).", "By the fitted force constants, the lowest optical mode at Γ is 64 cm⁻¹, moving the atoms mostly perpendicular to c, with 82% of its kinetic energy on Y and 17% on S; and the lowest mode of the waves that double the cell, at M, is 34 cm⁻¹, moving the atoms mostly perpendicular to c, with 61% of its kinetic energy on Y and 33% on S (17% on S2 and 10% on S3). Under 40 cm⁻¹ the fit can be off by tens of cm⁻¹, and can hide a weak instability. A mode can be low because its atoms are heavy, so these shares needn't show which atom is held most loosely.", "At 600 K its phonons are strongly damped. Heat then also shifts their frequencies, which is left out, and can change the value by a third or more.", "A separate calculation of its harmonic spectrum, by frozen waves, found no imaginary mode at its own wavevectors.", "The remaining notes are on the crystal's structure and ground state.", "The magnetic order is undecided, since the lowest states are too close to rank with confidence.", "A distortion to a lower symmetry strains the crystal by up to 0.5% and shifts atoms by up to 0.04 Å, which is averaged out in the structure that is given.", "Calculated moments can open a gap as narrow as this crystal's in one that is really a metal, as r²SCAN's do in TaSe₂, though a real gap may also be wider."]}, "run_times": {"this_property": ["Drawing of randomly displaced supercells: 3 s on 4 vCPUs (AMD EPYC).", "r²SCAN single point, 28 runs (spin-polarised): from 2.6 min (144 atoms, 8 k-points) to 25 min (240 atoms, 2×2×2 k-mesh) on 16 vCPUs (AMD EPYC), summing to 5.3 h.", "r²SCAN single point, 6 runs (240 atoms, 12 k-points, spin-polarised): 9.0 to 42 min each on 32 vCPUs, summing to 2.0 h.", "phono3py and FourPhonon, phonon Boltzmann transport with three-phonon scattering and randomly sampled four-phonon processes, after a fit of force constants to given forces (24 atoms, 225 three-phonon q-points): 4.5 min on 16 vCPUs (AMD EPYC).", "Together these used 149 vCPU-hours."]}}